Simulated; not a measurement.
{"formula": "La2GaAlO6", "space_group": "C2/m", "property": "phonon spectrum", "method": {"name": "harmonic phonons by finite displacements in r²SCAN", "program": "The DFT code for the forces and phonopy 4.13 for the interpolation, with our own scripts for the force constants and sums", "known_error": "In our tests of r²SCAN on insulators without moments, the highest optical frequency at Γ, without any longitudinal shift, was typically 1.3% from the measured one (91 crystals) and the entropy at 298 K 1.2% (62), with nine in ten within about 6 and 4%, but one soft polar mode was 30% too low."}, "notes": ["The force constants are from frozen waves at 6 distinct wavevectors, on a superlattice that is at least 10 Å across.", "The LO–TO splitting is from Born charges and ε∞ found by perturbation theory with r²SCAN.", "The sums over the modes are given whether or not the crystal survives to each temperature, and leave out anharmonicity and thermal expansion.", "An instability between the calculated wavevectors could be missed, as could a weak one to a uniform strain.", "The Debye temperature is that of a Debye spectrum with the same mean frequency, and can lie far from the usual one, which rests on the sound waves.", "Wavevectors q are in the reciprocal axes of the conventional cell.", "The remaining notes are on the crystal's structure and ground state.", "The gap in r²SCAN is typically 20 to 30% too narrow, by our tests."], "caution": "Some of these results are doubtful; see the notes after them.", "structure": {"cell": {"a": 9.402, "b": 5.424, "c": 5.46, "beta": 125.44}, "sites": [["La", "4i", 0.2499, 0, 0.747], ["Ga", "2a", 0, 0, 0], ["Al", "2d", 0, 0.5, 0.5], ["O", "4i", 0.2546, 0, 0.1967], ["O", "8j", 0.0304, 0.2542, 0.2853]], "relaxed_in": "r²SCAN", "starting_structure": "a calculated one from the Alexandria database"}, "values": {"has_imaginary_modes": false, "highest_frequency_cm-1": 745, "optical_frequencies_at_gamma_cm-1": [39, 75, 140, 140, 151, 151, 165, 179, 231, 269, 290, 291, 298, 304, 367, 432, 437, 440, 443, 448, 449, 449, 465, 607, 613, 634, 745], "frequencies_at_zone_boundary_cm-1": {"q = (1, 0, 0)": [36, 86, 109, 116, 134, 145, 182, 197, 201, 227, 262, 288, 307, 321, 337, 339, 353, 355, 365, 380, 448, 477, 486, 522, 574, 590, 599, 618, 643, 714], "q = (1, 0, 1/2)": [87, 101, 106, 118, 119, 125, 165, 195, 205, 215, 221, 229, 247, 280, 317, 346, 364, 382, 391, 411, 448, 450, 524, 537, 540, 541, 555, 572, 719, 734], "q = (1/2, 1/2, 1/2)": [89, 92, 100, 116, 119, 129, 196, 198, 217, 228, 274, 285, 312, 317, 318, 338, 345, 361, 369, 370, 446, 474, 477, 518, 579, 597, 606, 617, 652, 705], "q = (0, 0, 1/2)": [92, 92, 112, 113, 118, 128, 176, 181, 196, 210, 228, 239, 252, 294, 302, 346, 356, 386, 394, 404, 450, 451, 527, 537, 545, 549, 549, 566, 719, 733], "q = (1/2, 1/2, 0)": [94, 102, 108, 114, 127, 134, 180, 193, 197, 216, 248, 271, 281, 294, 299, 339, 364, 378, 395, 414, 449, 457, 506, 536, 547, 548, 550, 562, 713, 730]}, "dispersion_cm-1": {"(ζ, 0, 0)": {"ζ = 0": [0, 0, 0, 39, 75, 140, 141, 151, 151, 179, 211, 231, 269, 290, 298, 304, 365, 392, 432, 437, 440, 447, 448, 449, 465, 552, 607, 634, 691, 745], "ζ = 1/2": [25, 80, 108, 118, 123, 125, 149, 172, 187, 190, 224, 274, 280, 302, 309, 327, 349, 364, 402, 421, 444, 466, 478, 490, 513, 558, 603, 626, 672, 737], "ζ = 1": [36, 86, 109, 116, 134, 145, 182, 197, 201, 227, 262, 288, 307, 321, 337, 339, 353, 355, 365, 380, 448, 477, 486, 522, 574, 590, 599, 618, 643, 714]}, "(0, ζ, 0)": {"ζ = 0": [0, 0, 0, 39, 75, 140, 141, 151, 165, 179, 212, 231, 270, 291, 298, 302, 367, 395, 432, 437, 440, 443, 449, 449, 465, 541, 613, 634, 691, 745], "ζ = 1/2*": [83, 88, 108, 128, 134, 145, 186, 196, 216, 221, 228, 268, 286, 303, 319, 330, 350, 363, 408, 428, 439, 449, 494, 516, 542, 551, 567, 604, 700, 725], "ζ = 1": [36, 86, 109, 116, 134, 145, 182, 197, 201, 227, 262, 288, 307, 321, 337, 339, 353, 355, 365, 380, 448, 477, 486, 522, 574, 590, 599, 618, 643, 714]}, "(0, 0, ζ)": {"ζ = 0": [0, 0, 0, 39, 75, 140, 141, 151, 151, 169, 217, 231, 269, 290, 293, 304, 359, 398, 432, 437, 440, 448, 448, 449, 465, 570, 607, 621, 701, 745], "ζ = 1/4*": [55, 63, 110, 113, 129, 132, 139, 146, 170, 184, 206, 249, 260, 294, 294, 322, 363, 377, 413, 430, 452, 452, 470, 476, 500, 572, 590, 603, 706, 742], "ζ = 1/2": [92, 92, 112, 113, 118, 128, 176, 181, 196, 210, 228, 239, 252, 294, 302, 346, 356, 386, 394, 404, 450, 451, 527, 537, 545, 549, 549, 566, 719, 733]}}, "density_of_states": {"bin_width_cm-1": 40, "percent_of_modes": [0, 2, 11, 8, 6, 8, 6, 8, 7, 6, 5, 7, 4, 6, 6, 3, 0, 4, 2]}, "mean_frequency_cm-1": 343, "mean_frequency_by_element_cm-1": {"La": 133, "Ga": 249, "Al": 420, "O": 416}, "debye_temperature_of_the_mean_frequency_K": 658, "widest_gap_cm-1": 9, "branch_groups": [{"branches": 28, "range_cm-1": [0, 634], "kinetic_energy_percent": {"O": 58, "La": 21, "Ga": 11, "Al": 10}}, {"branches": 2, "range_cm-1": [643, 745], "kinetic_energy_percent": {"O": 92}}], "zero_point_energy_meV_per_atom": 63.8, "vibrational_free_energy_meV_per_atom": {"50 K": 64, "100 K": 62, "200 K": 53, "298 K": 36, "600 K": -52, "1000 K": -225}, "vibrational_entropy_J_per_K_mol_atoms": {"50 K": 1.2, "100 K": 4.8, "200 K": 12.9, "298 K": 19.9, "600 K": 35.1, "1000 K": 47.3}, "isochoric_heat_capacity_J_per_K_mol_atoms": {"50 K": 2.9, "100 K": 8.0, "200 K": 15.5, "298 K": 19.4, "600 K": 23.3, "1000 K": 24.3}, "isochoric_specific_heat_at_298_K_J_per_g_K": 0.413, "mean_on_site_force_constant_N_per_m": {"La": 189, "Ga": 294, "Al": 304, "O": 190}, "rms_displacement_along_one_axis_at_298_K_Å": null, "rms_displacement_along_one_axis_at_0_K_Å": null, "rms_displacement_by_axis_at_298_K_Å": null}, "ground_state": {"method": "r²SCAN", "program": "dft", "energy_above_hull_meV_per_atom": 4, "magnetic_order": "none"}, "notes_on_the_results": {"notes": ["No mode is imaginary at the wavevectors that were calculated. Between them the interpolation dips to 45i cm⁻¹ in a few modes, which is probably its own error. Calculated directly at q = (1/2, 0, 0), where it gave 42i, the lowest mode is 25 cm⁻¹.", "The optical frequencies at Γ are without the shift of the longitudinal modes, which takes none above the highest.", "The zone's boundary is listed only where a wave doubles the cell. The softest mode there has 58% of its kinetic energy on La and 42% on O. O moves furthest.", "The displacements are unsettled and may be far off, and the sums at 50 to 200 K are less sure than the rest, since they rest on the longest waves, which the interpolation makes too soft.", "The dispersion's lines are in the reciprocal axes of the conventional cell, and run from Γ up to the wave that doubles the primitive cell. A point with * is interpolated, which is least sure for the lowest branches, and can make a real mode imaginary. At ζ = 0 the longitudinal modes have their shift for that direction. Here the interpolation may well make the lowest modes too soft.", "The remaining notes are on the crystal's structure and ground state.", "The crystal's relaxation began in space group P2_1/c with 20 atoms in the primitive cell, and ended within 0.03 Å of the higher symmetry of space group C2/m."]}, "run_times": {"this_property": ["r²SCAN single point, 86 runs: from 7 s (10 atoms, 72 k-points) to 49 s (20 atoms, 64 k-points) on 4 vCPUs (AMD EPYC), summing to 39 min.", "r²SCAN single point, 10 runs (40 atoms, 18 k-points): 12 to 16 s each on 16 vCPUs (AMD EPYC), summing to 2.3 min.", "r²SCAN DFPT permittivity and Born charges with their ground state (10 atoms, 72 k-points, further k-points of its own for the field's response): 12 s on 16 vCPUs (AMD EPYC).", "phonopy, phonon spectrum and thermal properties from given force constants (10 atoms): 6 s on 4 vCPUs (AMD EPYC).", "phonopy, phonon density of states from given force constants (10 atoms): 3 s on 4 vCPUs (AMD EPYC).", "phonopy, phonon dispersion from given force constants (10 atoms): 2 s on 4 vCPUs (AMD EPYC).", "Together these used 3.3 vCPU-hours."]}}